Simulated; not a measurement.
{"formula": "Ca2MgBi2", "space_group": "Ibam", "property": "spin–orbit splittings at the band edges", "method": {"name": "r²SCAN with spin–orbit coupling", "program": "dft", "known_error": "In our tests on 11 semiconductors with no atom heavier than tellurium, r²SCAN's split-off energies were typically 5% under the measured ones (in Carrier and Wei, arXiv:cond-mat/0403409), while its gaps are usually too narrow, and its spin splittings have had only one test against measurement (Sakano et al., arXiv:1205.3005)."}, "notes": ["The bands, and so the gap, were made self-consistent with spin–orbit coupling, with no atom moved.", "The crystal has an inversion, which with time reversal keeps every level twofold, so no band's spins are split.", "The remaining notes are on the crystal's structure and ground state.", "The ground state's two gaps alone don't show whether spin–orbit coupling has inverted the bands.", "Without spin–orbit coupling, the gap in r²SCAN+rVV10 of a compound of Pb, Bi or Po can be far wider than the real one, as it is in PbTe and Bi₂Te₃.", "With spin–orbit coupling a gap in r²SCAN+rVV10 is usually too narrow, unless the bands are inverted, so it needn't be nearer the real one than the gap without."], "caution": "Some of these results are doubtful; see the notes after them.", "values": {"r²SCAN_gap_without_the_coupling_eV": 1.1, "r²SCAN_gap_with_the_coupling_eV": 0.62, "valence_top_at": "Γ", "conduction_bottom_at": "Γ", "valence_spin_splitting_meV": 0, "valence_spin_splitting_coefficient_α_eV_Å": 0, "conduction_spin_splitting_meV": 0, "conduction_spin_splitting_coefficient_α_eV_Å": 0}, "structure": {"cell": {"a": 7.472, "b": 12.992, "c": 6.551}, "sites": [["Ca", "8j", 0.1703, 0.3643, 0], ["Mg", "4a", 0, 0, 0.25], ["Bi", "8j", 0.2403, 0.1213, 0]], "relaxed_in": "r²SCAN+rVV10", "starting_structure": "a calculated one from the Alexandria database"}, "ground_state": {"method": "r²SCAN+rVV10", "program": "dft", "energy_above_hull_meV_per_atom": 51, "magnetic_order": "none"}, "notes_on_the_results": {"notes": ["In so narrow a gap the coupling may have inverted the bands, which this calculation doesn't check.", "Without the coupling, the valence edge at Γ has three levels within 344 meV. With it, the second pair of levels there lies 195 meV lower than the first, and the third 1.46 eV lower. The closest fit to one threefold level has a split-off energy of 1.34 eV. That doesn't count as a value, since levels so far apart may be unrelated, and fit by chance.", "Without the coupling, the conduction edge isn't a threefold level that lies clear of the other bands, so it gets no split-off energy.", "The remaining notes are on the crystal's structure and ground state.", "The crystal lies 51 meV per atom above another structure of this formula, one from OQMD in space group Cmc2_1."]}, "run_times": {"this_property": ["r²SCAN single point, 2 runs (10 atoms): 11 s (32 k-points) and 24 s (135 k-points) on 4 vCPUs (Intel Xeon).", "r²SCAN single point with band energies, 2 runs (10 atoms, 32 k-points): 16 s (bands at 8 k-points) and 39 s (bands at 60 k-points) on 4 vCPUs (Intel Xeon).", "r²SCAN+SOC single point with band energies (10 atoms, 32 k-points, with a search for the band edges over many further k-points): 15 s on 16 vCPUs (Intel Xeon).", "Together these used 10 vCPU-minutes."]}}